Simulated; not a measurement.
{"formula": "Nd2WO6", "space_group": "C2/c", "property": "band gap", "method": {"name": "HSE06, without phonons or spin–orbit coupling, but for the values that name the coupling", "program": "our DFT code"}, "notes": ["Real 4f levels can lie within the gap, and absorb light below it.", "Coordinates of k are in the reciprocal axes of the conventional cell.", "The remaining notes are on the crystal's structure and ground state.", "Nd is calculated as trivalent, with its 4f electrons held in the core, so their moment and levels are left out. Its PAW file is pslibrary's, regenerated with an added f projector that was set by agreement with VASP.", "The ground state's values with spin–orbit coupling are our DFT code's without it, plus the changes that VASP finds in r²SCAN, since our DFT code can't add it with our PAW files that hold 4f electrons in the core."], "structure": {"cell": {"a": 16.706, "b": 11.428, "c": 5.547, "beta": 107.68}, "sites": [["Nd", "4e", 0, 0.1093, 0.25], ["Nd", "4e", 0, 0.6311, 0.25], ["Nd", "8f", 0.1742, 0.1156, 0.8849], ["W", "8f", 0.1522, 0.3534, 0.4376], ["O", "8f", 0.0778, 0.2404, 0.58], ["O", "8f", 0.0807, 0.4638, 0.4795], ["O", "8f", 0.0927, 0.0152, 0.0781], ["O", "8f", 0.1054, 0.2801, 0.1337], ["O", "8f", 0.2297, 0.2971, 0.727], ["O", "8f", 0.23, 0.4456, 0.3615]], "relaxed_in": "r²SCAN", "starting_structure": "a calculated one from the Materials Project"}, "values": {"band_gap_eV": 4.14, "gap_type": "indirect", "valence_top_at": "Γ", "conduction_bottom_at": "zone-boundary point k = (0.5, 0.5, −0.5)", "least_direct_gap_eV": 4.27, "least_direct_gap_at": "zone-boundary point k = (1, 0, 0)", "band_gap_with_spin_orbit_eV": 4.1, "least_direct_gap_with_spin_orbit_eV": 4.21}, "ground_state": {"method": "r²SCAN", "program": "our DFT code", "energy_above_hull_meV_per_atom": 0, "band_gap_eV": 3.12, "band_gap_with_spin_orbit_eV": 3.08, "magnetic_order_without_4f_moments": "none"}, "notes_on_the_results": {"notes": ["The gap with spin–orbit coupling is HSE06's, less the 0.04 eV that the coupling takes from the gap in VASP's r²SCAN on this structure. That is only an estimate. The least direct gap with it is estimated in the same way. The coupling can't be added in our DFT code, since our PAW files with 4f electrons in the core are only scalar-relativistic."], "on_the_method": {"known_error": "In our tests on 35 oxides of early transition metals to which it gave over 4 eV, HSE06's gap was always wider than the measured one, mostly an edge of absorption, by 1.0 eV on average."}}, "run_times": {"this_property": ["Our DFT code, HSE06 single point with band energies (36 atoms, 12 k-points, bands at 5 k-points): 3.2 min on 16 vCPUs (AMD EPYC 9R45)."]}}